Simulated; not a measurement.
{"formula": "BaGe2O5", "space_group": "Cmce", "property": "point defect", "of": {"defect": "As on Ge's site", "site": ["Ge", "8f", 0, 0.1721, 0.8176]}, "method": {"name": "HSE06 supercell at one k-point, with the atoms held where r²SCAN left them after a search in PBEsol, and corrected for its size", "program": "VASP 6.6.1, with our DFT code for the band gap and the permittivities, and pydefect 0.10.1 for the correction", "known_error": "Twenty donors' levels were 0.13 eV from measured ones on average, but the eight deeper than 0.1 eV were 0.3 off and the worst 1.2."}, "notes": ["Only the nearest neighbours are listed, so longer bonds may be left out.", "The remaining notes are on the crystal's structure and ground state.", "The measured crystal that matches it was made under high pressure, and may be only metastable at normal pressure.", "The gap in r²SCAN is typically 20 to 30% too narrow, by our tests."], "caution": "Some of these results are doubtful; see the notes after them.", "structure": {"cell": {"a": 5.546, "b": 9.874, "c": 14.359}, "sites": [["Ba", "8f", 0, 0.1629, 0.0806], ["Ge", "8f", 0, -0.0041, 0.359], ["Ge", "8f", 0, 0.1721, 0.8176], ["O", "8e", 0.25, 0.2536, 0.25], ["O", "8f", 0, -0.0055, 0.2386], ["O", "8f", 0, 0.1676, 0.3989], ["O", "16g", 0.2437, 0.0903, 0.9063]], "relaxed_in": "r²SCAN", "starting_structure": "a measured one from the Crystallography Open Database"}, "values": {"host_band_gap_eV": 3.91, "stable_charges": null, "transition_levels": [{"charges": "+1/-1", "above_valence_band_eV": null, "below_conduction_band_eV": null}]}, "ground_state": {"method": "r²SCAN", "program": "our DFT code", "energy_above_hull_meV_per_atom": 29, "magnetic_order": "none"}, "notes_on_the_results": {"notes": ["Charges from +1 to −1 were calculated, in a supercell of 96 atoms whose images lie 9.7 Å apart. There, at one mean-value k-point, away from Γ, VASP relaxed ten defect structures with PBEsol, and then, with r²SCAN, the best at each charge that the defect held. A relaxation stops, often at its first step in the second functional, once it is predicted to gain under 4 meV more in the first or 8 meV in the second, and that gain is counted. One that runs out of steps may have up to 50 meV left. The size correction (after Kumagai and Oba) uses a static permittivity of 11.1 to 14.9 by axis. Of two sites it is on the one that is lowest at a charge of +1, by 0.00 eV in PBEsol. Its other charges were started only there, and on another site its levels may differ.", "VASP then ran HSE06 on four of the defect's structures and on the perfect cell, with the atoms held. Those are the states that were stable in r²SCAN or might become so, and the hybrid hasn't tested any other charge. The valence-band top is the perfect cell's highest level, moved by r²SCAN's step from its k-point to the true top, and the gap of 3.9 eV is HSE06's by our DFT code.", "As the Fermi level rises through the gap, the defect's charge seems to go from +1 to −1. (+1/−1) isn't settled: at a charge of 0, the study in r²SCAN, with self-interaction taken out, traps its electron, and the hybrid binds it less than that study does, and by under 0.6 eV if at all, on a structure from that study. Whatever that state's energy, the charges +1 and −1 cross 3.19 eV above the valence-band top and 0.72 eV below the conduction-band bottom, so the donor level is at least that deep. The charge of −1 may not be stable at all, since the state at a charge of 0 may lie lower.", "Counting from the valence-band top, the study from r²SCAN's energies, in the same gap, has (+1/0) at 2.84 eV; (0/−1) unsettled at 3.48 eV. That study's energy at a charge of 0 isn't plain r²SCAN's, whose self-interaction tends to spread a carrier. The trapped electron's energy is taken from its orbital, as calculated in the same structure without that carrier. Not all of that study's levels are settled.", "At a charge of +1, it has 6 O at 1.79 to 1.96 Å, where Ge had 6 O at 1.83 to 2.02 Å. At a charge of −1, it has 3 O at 1.84 to 1.87 Å, where Ge had 6 O at 1.83 to 2.02 Å (of which 3 O are now 2.40 to 2.52 Å away).", "With self-interaction taken out, the study in r²SCAN traps an electron 1.07 eV from the conduction-band bottom, at a charge of 0. Methods can differ by half an eV or more on such a carrier, even on one structure.", "These further numbers aren't settled. A state at a charge of 0 isn't counted, since a carrier is bound less than in r²SCAN with its self-interaction taken out. If it is counted, then by HSE06's own states, at +1, 0 and −1, the metastable (+1/0) lies 0.46 eV below the conduction-band bottom.", "HSE06 often makes so wide a gap too narrow, by a few tenths of an eV or, in the widest, by over 2 eV, so levels may lie further from one edge or both than is given, and one just inside the true gap may be missed."]}, "run_times": {"this_property": ["Our DFT code, r²SCAN single point (32 atoms, 32 k-points): 18 s on 4 vCPUs (AMD EPYC).", "Our DFT code, HSE06 single point (32 atoms, 32 k-points): 2.7 min on 16 vCPUs (AMD EPYC).", "Our DFT code, r²SCAN single point with band energies (32 atoms, 54 k-points, bands at 4 k-points): 33 s on 4 vCPUs (AMD EPYC).", "Our DFT code, r²SCAN DFPT Γ-point phonons, permittivity and Born charges with their ground state (32 atoms, 50 k-points, further k-points of its own for the field's response): 3.4 min on 16 vCPUs (AMD EPYC).", "pydefect, finite-size charge corrections, 17 runs: 2 to 4 s each on 4 vCPUs (AMD EPYC), summing to 38 s.", "Its runs, timed or not, include those on the perfect crystal, and the semilocal search for the defect's structures."]}}